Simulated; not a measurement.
{"formula": "BaCo(CO3)2", "space_group": "P-1", "property": "altermagnetism and spin splitting", "method": {"name": "r²SCAN+U (U = 2.3 eV on Co)", "program": "dft", "known_error": "Its classing of a given order agreed with a second analysis for all 137 antiferromagnets in our tests, so it is as sure as the calculated order and structure."}, "notes": ["The remaining notes are on the crystal's structure and ground state.", "The crystal's structure is within 0.1 Å of space group R-3.", "In our tests on oxides, the gap in r²SCAN with a U missed measured ones by 0.5 eV on average, and was about as often too wide as too narrow.", "r²SCAN+U can choose the wrong magnetic order, or give one to a crystal that really has none.", "With a U, an order of the d orbitals can distort a crystal far more than it really does."], "values": {"is_altermagnet": false, "largest_spin_moment_within_a_sphere_μB": 2.64}, "structure": {"cell": {"a": 5.021, "b": 5.024, "c": 6.364, "alpha": 66.96, "beta": 89.83, "gamma": 60.12}, "sites": [["Ba", "1a", 0, 0, 0], ["Co", "1f", 0.5, 0, 0.5], ["C", "2i", 0.2408, 0.5213, 0.716], ["O", "2i", 0.0455, 0.3902, 0.2757], ["O", "2i", 0.339, 0.711, 0.7229], ["O", "2i", 0.4382, 0.2267, 0.7239]], "relaxed_in": "r²SCAN+U (U = 2.3 eV on Co)", "starting_structure": "a calculated one from the Alexandria database"}, "ground_state": {"method": "r²SCAN+U", "program": "dft", "energy_above_hull_meV_per_atom": 26, "magnetic_order": "antiferromagnetic"}, "notes_on_the_results": {"notes": ["In the calculated order, spins are opposed in 2/3 of the Co–Co pairs at 5.03 Å and in all at 6.36 Å. The real crystal's pattern can be another.", "It isn't an altermagnet, since a translation takes one spin's atoms to the other's, which makes the two spins' bands the same at every k-point. None of the orders that were searched is one.", "The remaining notes are on the crystal's structure and ground state.", "The crystal's relaxation began in space group R-3 with 10 atoms in the primitive cell, and didn't keep that symmetry."]}}